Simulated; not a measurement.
{"formula": "NbCoGe", "space_group": "F-43m", "property": "dielectric response", "method": {"name": "r²SCAN perturbation theory, at 0 K", "program": "dft"}, "notes": ["In our tests on crystals that have gaps under 1.5 eV and no Pb or Bi, the electronic permittivity was up to 40% off.", "The indices and the reflectance, at normal incidence, hold well below the gap and above the vibrations, and the polarisability is by Clausius and Mossotti's relation.", "The listed frequencies are harmonic, at Γ and transverse, with each degenerate set given once. Stability away from Γ wasn't calculated.", "The static permittivity is for a cell that keeps its shape, so it leaves out any part from a piezoelectric strain.", "The remaining notes are on the crystal's structure and ground state.", "In an intermetallic compound, boride, carbide or silicide of a transition metal, the gap in r²SCAN can be too wide as well as too narrow."], "caution": "Some of these results are doubtful; see the notes after them.", "structure": {"cell": {"a": 5.67}, "sites": [["Nb", "4a", 0, 0, 0], ["Co", "4c", 0.25, 0.25, 0.25], ["Ge", "4b", 0.5, 0.5, 0.5]], "relaxed_in": "r²SCAN", "starting_structure": "a calculated one from the Alexandria database"}, "values": {"static_permittivity": 31.9, "electronic_permittivity": 20.5, "ionic_permittivity": 11.4, "refractive_index": 4.52, "principal_refractive_indices": [4.525, 4.525, 4.525], "birefringence": 0.0, "reflectance_below_the_gap": 0.407, "electronic_polarisability_Å3_per_formula_unit": 9.43, "static_permittivity_tensor": [[31.9, 0, 0], [0, 31.9, 0], [0, 0, 31.9]], "electronic_permittivity_tensor": [[20.5, 0, 0], [0, 20.5, 0], [0, 0, 20.5]], "born_charges_e": [{"site": "Nb", "mean": 4.38}, {"site": "Co", "mean": -5.88}, {"site": "Ge", "mean": 1.5}], "infrared_active_frequencies_cm-1": [233, 280], "permittivity_that_each_adds": [0.02, 11.4], "other_optical_frequencies_cm-1": [], "highest_polar_longitudinal_frequency_cm-1": 349}, "ground_state": {"method": "r²SCAN", "program": "dft", "energy_above_hull_meV_per_atom": 0, "magnetic_order": "none"}, "notes_on_the_results": {"notes": ["The k-mesh may be coarse for the vibrations. It wasn't refined further, since a small error in their forces would change the static permittivity by under 4%.", "Of the 11.4 that the ions add to the mean permittivity, 11.4 comes from the vibration at 280 cm⁻¹ (kinetic energy 72% Co and 23% Nb). The polar vibrations' mean frequency, weighted by what each adds and taken over inverse squares, is 280 cm⁻¹.", "The lowest optical vibration's kinetic energy is 63% Ge and 36% Nb, and the highest one's 72% Co and 23% Nb."], "on_the_method": {"known_error": "In our tests against measurements, in r²SCAN, electronic permittivities over 5, in transition metals' compounds, were typically 16% too high (12 crystals), and static ones from 20 to 40 were 16% off (20, mostly measured at room temperature)."}}, "run_times": {"this_property": ["r²SCAN DFPT Γ-point phonons, permittivity and Born charges with their ground state (3 atoms, 7×7×7 k-mesh, further k-points of its own for the field's response): 23 s on 4 vCPUs (Intel Xeon)."]}}